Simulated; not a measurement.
{"formula": "La2NI2Cl", "space_group": "C2/m", "property": "one free layer's structure and bands, and the energy to peel it off the crystal", "method": {"name": "r²SCAN+rVV10, with HSE06 for the gap that is marked so", "program": "dft", "known_error": "In our tests its exfoliation energies lay within the wide scatter of measurements for three crystals and 35% under the one measurement for a fourth, the gaps of 11 monolayers were on average a fifth narrower than tunnelling spectra give on a substrate (which itself narrows them), and the ionisation energies of three dichalcogenides were within 0.15 eV of the usual values on a substrate, so that with the narrow gaps their affinities came out 0.4 to 0.6 eV too large, while wide-gap BN's ionisation energy was 1.5 eV too small. Those tests were all without HSE06."}, "notes": ["Here k is in the reciprocal vectors of the layer's cell.", "The layer's other figures leave out spin–orbit coupling.", "The layer was relaxed with about 14 Å of vacuum between its images, keeping its symmetry, and wasn't tested for distortions or unstable vibrations. Its cell is converged to about 0.3% by its stress, with any steps made between relaxations in fixed cells.", "The space group and the ground state are the bulk crystal's, as are the sizes of the errors in the later notes, though their warnings about the method hold for the layer too.", "The remaining notes are on the crystal's structure and ground state.", "The gap of a halide in r²SCAN+rVV10 is typically 25 to 35% too narrow, by our tests.", "With spin–orbit coupling a gap in r²SCAN+rVV10 is usually too narrow, so it needn't be nearer the real one than the gap without."], "caution": "Some of these results are doubtful; see the notes after them.", "values": {"exfoliation_energy_meV_per_Å2": 16.4, "exfoliation_energy_meV_per_atom": 61, "layer_band_gap_eV": 2.17, "layer_gap_is_direct": false, "layer_least_direct_gap_eV": 2.3, "layer_valence_top_at": "k = (0.5, 0)", "layer_conduction_bottom_at": "k = (0, 0.5)", "layer_band_gap_hse06_eV": 2.84, "layer_band_gap_with_spin_orbit_eV": 2.14, "layer_ionisation_energy_eV": 6.17, "layer_electron_affinity_eV": 4.0, "layer_magnetic_order": "none", "layer_thickness_between_outermost_nuclei_Å": 6.72, "layer_strain_when_freed_percent": -0.5, "layer_spacing_in_the_crystal_Å": 8.14, "shortest_contact_between_layers_Å": 3.72}, "structure": {"free_layer": {"layer_group_in_its_standard_setting": "c2/m11", "cell": {"a": 4.17, "b": 10.793, "gamma": 101.14}, "columns": ["element", "x", "y", "height_Å"], "atoms": [["La", 0.4932, 0.9864, -1.785], ["La", 0.1372, 0.2745, -0.226], ["La", 0.8628, 0.7255, 0.226], ["La", 0.5068, 0.0136, 1.785], ["N", 0.573, 0.1459, -0.143], ["N", 0.427, 0.8541, 0.143], ["I", 0.0855, 0.171, -3.361], ["I", 0.7373, 0.4746, -1.782], ["I", 0.2627, 0.5254, 1.782], ["I", 0.9145, 0.829, 3.361], ["Cl", 0.9068, 0.8136, -2.549], ["Cl", 0.0932, 0.1864, 2.549]], "relaxed_in": "r²SCAN+rVV10"}, "bulk_crystal": {"cell": {"a": 17.006, "b": 4.19, "c": 11.543, "beta": 118.03}, "sites": [["La", "4i", 0.0896, 0, 0.4582], ["La", "4i", 0.3701, 0, 0.2227], ["N", "4i", 0.069, 0, 0.6477], ["I", "4i", 0.1541, 0, 0.02], ["I", "4i", 0.4363, 0, 0.7711], ["Cl", "4i", 0.2841, 0, 0.3934]], "relaxed_in": "r²SCAN+rVV10", "starting_structure": "a calculated one from the Open Quantum Materials Database"}}, "ground_state": {"method": "r²SCAN+rVV10", "program": "dft", "energy_above_hull_meV_per_atom": 89, "magnetic_order": "none"}, "notes_on_the_results": {"notes": ["Where the edges lie is less sure than the gap, since other valleys may come close.", "In HSE06, by the DFT code, at the same positions and without spin–orbit coupling, the layer's gap is 2.84 eV, direct or nearly so. The crystal's gap in HSE06 is 2.63 eV.", "In the DFT code's r²SCAN+rVV10, the layer's gap is 2.14 eV with spin–orbit coupling and 2.17 eV without.", "The shortest contact between the crystal's layers is La–Cl, which may be partly a chemical bond, unlike those in the van der Waals crystals of our tests.", "The remaining notes are on the crystal's structure and ground state.", "The crystal lies 89 meV per atom above another structure of this formula, one from our own calculations in space group Ibam."]}, "run_times": {"this_property": ["r²SCAN+rVV10 single point, 6 runs (12 atoms): from 29 s (18 k-points, cell with vacuum) to 38 s (72 k-points) on 4 vCPUs (Intel Xeon), summing to 3.3 min.", "r²SCAN+rVV10 single point, 15 runs (12 atoms, 72 k-points): 11 to 24 s each on 16 vCPUs (Intel Xeon), summing to 3.9 min.", "r²SCAN+rVV10 relaxation in a fixed cell, 4 runs (12 atoms, 18 k-points, cell with vacuum): from 12 s (5 steps) to 20 s (6 steps) on 16 vCPUs (Intel Xeon), summing to 63 s.", "r²SCAN+rVV10 single point with band energies, 4 runs (12 atoms): from 18 s (12 k-points, bands at 37 k-points) to 47 s (18 k-points, bands at 76 k-points, cell with vacuum) on 16 vCPUs, summing to 1.9 min.", "HSE06 single point with band energies (12 atoms, 12 k-points, bands at 2 k-points): 33 s on 32 vCPUs (AMD EPYC).", "HSE06 single point with band energies (12 atoms, 36 k-points, bands at 3 k-points): 32 s on 16 vCPUs (Intel Xeon).", "r²SCAN+rVV10+SOC single point with band energies (12 atoms, 12 k-points, bands at 11 k-points, cell with vacuum): 29 s on 16 vCPUs (Intel Xeon).", "Together these used 2.6 vCPU-hours."]}}